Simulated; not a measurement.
{"formula": "Cs2KRhH6", "space_group": "Fm-3m", "property": "effective masses", "method": {"name": "r²SCAN without spin–orbit coupling or phonons, as the bare bands' conductivity masses, averaged over each edge's carriers at 300 K", "program": "The DFT code and BoltzTraP2 26.3.1"}, "notes": ["The distance to the next band is the least at one k-point, among the states within 0.1 eV of the edge.", "Spin–orbit coupling splits a degenerate valence top, and in our tests on nine cubic crystals made the holes' density-of-states mass 1.8 times lighter.", "The remaining notes are on the crystal's structure and ground state.", "The gap in r²SCAN is typically 20 to 30% too narrow, by our tests."], "caution": "Some of these results are doubtful; see the notes after them.", "structure": {"cell": {"a": 8.846}, "sites": [["Cs", "8c", 0.25, 0.25, 0.25], ["K", "4a", 0, 0, 0], ["Rh", "4b", 0.5, 0.5, 0.5], ["H", "24e", 0.3103, 0, 0]], "relaxed_in": "r²SCAN", "starting_structure": "a calculated one from the Alexandria database"}, "values": {"electron_mass_mₑ": 0.85, "electron_density_of_states_mass_mₑ": 2.2, "effective_density_of_conduction_states_at_300_K_per_cm3": 8.2e+19, "conduction_bottom_at": "X", "distance_to_the_next_conduction_band_eV": 1.25, "hole_mass_mₑ": 29, "hole_density_of_states_mass_mₑ": 35, "effective_density_of_valence_states_at_300_K_per_cm3": 5.3e+21, "valence_top_at": "Γ", "distance_to_the_next_valence_band_eV": 0.0}, "ground_state": {"method": "r²SCAN", "program": "dft", "energy_above_hull_meV_per_atom": 6, "magnetic_order": "none"}, "notes_on_the_results": {"notes": ["Three bands meet at the valence top, to within 5 meV."], "on_the_method": {"known_error": "We have no test on bands as narrow as its holes', whose masses depend strongly on the functional, and whose real carriers often hop as small polarons."}}, "run_times": {"this_property": ["r²SCAN single point with band energies, 4 runs (10 atoms, 4×4×4 k-mesh): from 6 s (bands at 20 k-points) to 9 s (bands at 94 k-points) on 4 vCPUs (AMD EPYC), summing to 29 s.", "r²SCAN single point with band energies, 2 runs (10 atoms, 4×4×4 k-mesh, bands at 320 k-points): 9 s each on 16 vCPUs (AMD EPYC).", "BoltzTraP2, band interpolation and Boltzmann transport (10 atoms, 4 bands, 209 irreducible k-points): 9 s on 4 vCPUs (Intel Xeon).", "Together these used 7.3 vCPU-minutes."]}}